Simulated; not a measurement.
{"formula": "Co3Ni", "space_group": "Cmmm", "property": "electric field gradients and quadrupole couplings", "method": {"name": "r²SCAN", "program": "our DFT code", "known_error": "In our tests on 74 crystals, none a known magnet or with a U, 83 quadrupole couplings lay typically 10% from the measured ones, but small ones can be far off, and in four salts with nearly degenerate d orbitals Fe's Mössbauer splittings were mostly 1.6 to 3 times too large."}, "notes": ["The gradients are for atoms at rest. Vzz is the tensor's principal value of largest size. A coupling is the size of eQVzz/h, for the isotope's tabulated quadrupole moment Q (Stone, IAEA, INDC(NDS)-0833, 2021). A site's number counts its element's sites in the structure's order.", "The gradient at Ni is less sure than the known error says. In our repeats of gradients over 0.3 × 10²¹ V/m² that passed our other checks, our DFT code's and VASP's sizes differed by over a quarter at 17 of 48 sites of Ni and 12 of 44 of Ir, against 4% of all others.", "The gradients are those of the magnetic state, whose order, uneven filling of the orbitals or slight distortion can give a site a gradient or an asymmetry that the structure's symmetry forbids. Where it makes a site's atoms differ, the largest is given. An NQR line leaves out the hyperfine field of that order, which would split it.", "The remaining notes are on the crystal's structure and ground state.", "r²SCAN puts the magnetic metals Cr, Fe and Co too low in energy beside many of their compounds, so one that has been made can seem unstable, most of all where that element is among its competing phases.", "r²SCAN can give a metal moments that are too large, or that the real one lacks, and can choose the wrong order."], "caution": "Some of these results are doubtful; see the notes after them.", "values": {"sites": {"Co1": {"Vzz_1e21_V_per_m2": -2.02, "asymmetry": 0.04, "Vzz_axis": "along c (towards a neighbouring Co)", "isotope": "59Co", "quadrupole_coupling_size_MHz": 20.5, "highest_NQR_line_MHz": 4.39}, "Co2": {"Vzz_1e21_V_per_m2": 1.74, "asymmetry": 0.71, "Vzz_axis": "at 31° to its shortest bond (to Ni)", "isotope": "59Co", "quadrupole_coupling_size_MHz": 17.7, "highest_NQR_line_MHz": 3.59}, "Ni": {"Vzz_1e21_V_per_m2": -1.0, "asymmetry": 0.28, "isotope": "61Ni", "quadrupole_coupling_size_MHz": 3.93, "highest_NQR_line_MHz": 1.99}}}, "structure": {"cell": {"a": 4.973, "b": 6.959, "c": 2.474}, "sites": [["Co", "2a", 0, 0, 0], ["Co", "4f", 0.25, 0.25, 0.5], ["Ni", "2b", 0.5, 0, 0]], "relaxed_in": "r²SCAN", "starting_structure": "a calculated one from the Alexandria database"}, "ground_state": {"method": "r²SCAN", "program": "our DFT code", "energy_above_hull_meV_per_atom": 32, "magnetic_order": "ferromagnetic"}, "notes_on_the_results": {"notes": ["By Löwdin's projections, Co1's d orbitals hold 7.77 electrons, and dxy + dx²−y² − (dxz + dyz)/2 − dz² is −0.06, with z along the axis of Vzz; Co2's d orbitals hold 7.73 electrons, and dxy + dx²−y² − (dxz + dyz)/2 − dz² is +0.05, with z along the axis of Vzz. These counts move charge from anions to cations, so they compare only between sites with like neighbours, and to about 0.03 electron. A positive imbalance makes Vzz more positive, but uneven p orbitals, which aren't counted, often outweigh it.", "At Ni, a coarser mesh of k-points may change the gradient by up to a quarter, or by 0.04 × 10²¹ V/m² where it is small.", "The remaining notes are on the crystal's structure and ground state.", "The crystal lies 32 meV per atom above another structure of this formula, one from the Materials Project in space group P6_3/mmc."]}, "run_times": {"this_property": ["Our DFT code, r²SCAN single point with electric field gradients, 2 runs (4 atoms, spin-polarised): 53 s (9,216 k-points) and 4.4 min (24,336 k-points) on 16 vCPUs.", "Our DFT code, r²SCAN single point (4 atoms, 5,040 k-points, spin-polarised): 49 s on 16 vCPUs (Intel Xeon).", "Together these used 97 vCPU-minutes."]}}